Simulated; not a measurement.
{"formula": "Ag2GaBi", "space_group": "R-3m", "property": "relaxed structure and formation energy", "method": {"name": "r²SCAN", "program": "dft", "known_error": "On compounds other than oxides and halides in our tests, it missed measured formation enthalpies by 0.06 eV per atom and volumes by 1.6% on average. Its competing phases and elements may have used any of our builds. Put on one zero, their energies agreed within 0.13 meV per atom in nine of ten, but about one magnetic run in fifty ended in another state."}, "notes": ["A learned potential took the relaxation's first steps, and DFT finished it. No distortion of lower symmetry was looked for, except any that an order of spins or orbitals brings, so the crystal may be unstable against one.", "The values with spin–orbit coupling rest on a further run, with no atom moved. All the others leave it out.", "The hull is built from a list of measured and predicted phases of these elements, in the same method. Most of those were relaxed by a learned potential and then loosely by DFT, which in a few left the potential's cell as it was.", "In our tests the cohesive energies of 22 transition metals missed by 0.4 eV per atom on average, and a compound carries its elements' errors in proportion.", "Without spin–orbit coupling, which lowers free atoms of Tl, Pb, Bi and Po, the cohesive energy is too high.", "The states at the Fermi level are averaged over about 0.1 eV.", "The formation energy is relative to fcc Ag, α-Ga and rhombohedral Bi.", "Our list of phases has no other structure of this formula, so none was compared."], "values": {"formation_energy_eV_per_atom": 0.138, "energy_above_hull_meV_per_atom": 152, "cohesive_energy_eV_per_atom": 2.58, "band_gap_eV": 0.0, "states_at_fermi_level_per_eV_per_atom": 0.35, "unenhanced_sommerfeld_coefficient_mJ_per_K2_per_mol_of_atoms": 0.84, "density_g_per_cm3": 9.47, "volume_Å3_per_atom": 21.67, "magnetic_order": "none", "formation_energy_with_spin_orbit_eV_per_atom": 0.143, "band_gap_with_spin_orbit_eV": 0.0, "states_at_fermi_level_with_spin_orbit_per_eV_per_atom": 0.35, "dimensions_of_bonding": 3, "is_polar": false, "nearest_neighbours_Å": {"Ag–Ga": 2.69, "Ag–Bi": 3.11}, "neighbours": {"Ag": "3 Ga at 2.69 Å, 3 Ag at 3.00 Å and 4 Bi (3 at 3.11 and 1 at 3.26 Å)", "Ga": "6 Ag at 2.69 Å and 6 Bi at 3.59 Å", "Bi": "8 Ag (6 at 3.11 and 2 at 3.26 Å) and 6 Ga at 3.59 Å"}, "lowest_mixture_of_other_formulas": [{"formula": "Ag7Ga2", "space_group": "P-62m", "share_of_atoms": 0.643, "formation_energy_eV_per_atom": -0.014, "structure_is_by_analogy": true}, {"formula": "GaBi", "space_group": "F-43m", "share_of_atoms": 0.214, "formation_energy_eV_per_atom": -0.025, "structure_is_from": "the Materials Project"}, {"formula": "Bi", "share_of_atoms": 0.143}], "energy_above_that_mixture_meV_per_atom": 152}, "structure": {"cell": {"a": 4.476, "c": 14.992}, "sites": [["Ag", "6c", 0, 0, 0.2823], ["Ga", "3a", 0, 0, 0], ["Bi", "3b", 0, 0, 0.5]], "relaxed_in": "r²SCAN", "before_relaxation": {"source": "a calculated one from the Alexandria database", "space_group": "R-3m", "cell": {"a": 4.554, "c": 14.816}, "sites": [["Ag", "6c", 0, 0, 0.2804], ["Ga", "3a", 0, 0, 0], ["Bi", "3b", 0, 0, 0.5]]}}, "notes_on_the_results": {"notes": ["No lower state came from starting with parallel or opposed spins."]}, "run_times": {"relaxation_and_ground_state": ["The learned potential PET-MAD, first guess at the structure, which DFT may not use (4 atoms): 11 s on 4 vCPUs (Intel Xeon).", "r²SCAN single point, 7 runs: from 5 s (4 atoms, 8×8×8 k-mesh, light settings) to 13 s (8 atoms, 256 k-points, spin-polarised, light settings) on 4 vCPUs (Intel Xeon), summing to 60 s.", "r²SCAN single point, 2 runs (8 atoms, spin-polarised, light settings): 8 s (216 k-points) and 17 s (256 k-points) on 16 vCPUs (Intel Xeon).", "r²SCAN relaxation (4 atoms, 675 k-points, 6 steps): 17 s on 4 vCPUs (Intel Xeon).", "r²SCAN relaxation (4 atoms, 2,560 k-points, 5 steps): 8 s on 16 vCPUs (AMD EPYC).", "r²SCAN single point with band energies (4 atoms, 675 k-points, bands at 264 k-points): 14 s on 4 vCPUs (Intel Xeon).", "r²SCAN single point with density of states (4 atoms, 2,000 k-points): 15 s on 4 vCPUs (Intel Xeon).", "r²SCAN+SOC single point with density of states (4 atoms, 2,000 k-points): 20 s on 16 vCPUs (Intel Xeon).", "Together these used 22 vCPU-minutes."]}}